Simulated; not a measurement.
{"title": "HF breaking the Ge–Ge back bond of (*Ge)₂GeF₂, on Ge(111), with one H on each top Ge atom (after 1 HF)", "sort": "cleavage of a back bond", "process": "chemical etching, by neutral molecules or atoms in a vacuum, with no ions, light or solvent", "equation": "(*Ge)₂GeF₂ + HF(g) → (*Ge)GeF₃ + *GeH", "notation": "A star marks an atom that is bound to the rest of the solid, a dot a dangling bond, and (g) one molecule or atom in the gas.", "surface": "Ge(111), with one H on each top Ge atom. On the reacting Ge atom, F took the place of H. The surface had already been through (*Ge)₃GeF + HF(g) → (*Ge)₂GeF₂ + *GeH. Each earlier step gave the lowest such product that a search found, whatever its barrier.", "molecules": ["HF, hydrogen fluoride"], "series": [{"series": "A molecule breaks one of a surface atom's bonds (the proton's relay: none; the surface: Ge(111), with one H on each top Ge atom; the site: 1; the bond: to *Ge (a back bond); the atom's end groups: F₂; the atom's bonds to the solid: 2; the earlier steps: 1 × HF)", "what_changes": "the etchant", "here": "HF"}, {"series": "A molecule breaks one of a surface atom's bonds (the etchant: HF; the surface: Ge(111), with one H on each top Ge atom; the site: 1; the bond: to *Ge (a back bond); the atom's end groups: F₂; the atom's bonds to the solid: 2; the earlier steps: 1 × HF)", "what_changes": "the proton's relay", "here": "none"}, {"series": "A molecule breaks one of a surface atom's bonds (the etchant: HF; the proton's relay: none; the atom's end groups: F₂; the atom's bonds to the solid: 2; the earlier steps: 1 × HF; the kind of bond: one to the solid)", "what_changes": "the surface and its site, and where an atom has unlike bonds the one that breaks", "here": "Ge(111), with one H on each top Ge atom; site 1; (*Ge)₂GeF₂; bond to *Ge (a back bond)"}, {"series": "A molecule breaks one of a surface atom's bonds (the etchant: HF; the proton's relay: none; the surface: Ge(111), with one H on each top Ge atom; the site: 1; the atom's end groups at first: F; the kind of bond: one to the solid; the earlier steps' gas: HF)", "what_changes": "the number of earlier steps on that atom", "here": "1, (*Ge)₂GeF₂, bond to *Ge (a back bond)"}, {"series": "A molecule breaks one of a surface atom's bonds (the etchant: HX; the proton's relay: none; the surface: Ge(111), with one H on each top Ge atom; the site: 1; the bond: to *Ge (a back bond); the atom's end groups: X₂; the atom's bonds to the solid: 2; the earlier steps: 1 × HX)", "what_changes": "the halogen X", "here": "F"}], "method": {"slab": "The slab was cut from the bulk crystal, with 3 bilayers and an H-capped back. The lowest bilayer and its H are held. For this record DFT relaxed all but the 27 held atoms of the slab's 74 (Ge₅₄H₁₈F₂), in a periodic cell of 12.00 by 12.00 Å at 120° (1.25 nm²) that is 25 Å high. The cell's sides and the held atoms' places were set beforehand, with our DFT code, another plane-wave PAW code.", "dft": "Plane-wave PAW DFT in VASP 6.6.1, with a cutoff of 500 eV, a 2×2 mesh of k-points shifted from Γ by 0.5 and 0.5 of a step, Gaussian smearing of 0.01 eV and a dipole correction. Each gas is one molecule in a box, at the same cutoff. The PAW datasets are VASP's F_GW_new, Ge_GW, Ge_d and H_GW, whose projectors are applied in real space on slabs. Of an element's two, the one with the d shell as valence is for its atoms in the bonds that the search named, those that leave, those bound to N, O or F before the step, and a gas's. Structures were converged on r²SCAN+rVV10's own forces, to 0.045 eV/Å unless a doubt says otherwise, by our optimiser, in which a learned potential only chooses the next point. Each energy is then a single point from a fresh start, with its total moment held at a whole number. Where a closed shell on a slab had orbitals that polarise easily, or a narrow gap, a start with opposed moments was tried too, and a triplet if that won, if the gap was narrow or, in r²SCAN+rVV10, if one atom had filled and empty levels close together. A molecule with a small gap was tried at other total moments. Other methods began from r²SCAN+rVV10's moments, and on a slab kept an open shell's total. The lowest state is given, and that search can miss a lower one. The values in HSE06-D3(BJ), rev-vdW-DF2 and RPBE are such single points on r²SCAN+rVV10's structures, and not those methods' own minima or saddles. RPBE has no dispersion term, so can put a state that dispersion binds, as it does a large adsorbed molecule, far too high. Short launches in RPBE start each run, seed its spins, and print the charges of r²SCAN+rVV10's orbitals, which they then hold still. Their energies and forces, of which VASP can warn, aren't used. HSE06's exact exchange is on VASP's coarser grid (PRECFOCK = Fast), which by an estimate puts about 1% of such cases off by 0.02 to 0.05 eV, or over 10% of a small value.", "search": "Paths were searched with the potential PET-MAD (PET-MAD-S 1.6, learned from r²SCAN without spin), with D3(BJ) added. From 2 choices of reacting atoms it relaxed 96 poses with the bonds half made, tried to climb from 2 of them to saddles, and drove the bonds from 10 other starts, and found 10 paths, repeats included. 2 of the lowest paths were then tried in DFT. The record gives one that runs downhill from the gas if there is one, and otherwise the lowest, preferring those without side reactions. Each saddle has a negative curvature in DFT, and was followed down on both sides. A lower path, or another reaction altogether, may exist. Any barrier between the gas and the path's start wasn't searched for in DFT. Beside those counts, a second search from 22 new starts, with another learned potential, offered DFT one further path. The path that is given came from it. The lowest product was also sought by a second search, from new starts.", "clusters": "A value “on a cluster” is the slab's in HSE06-D3(BJ), plus the named method's less HSE06-D3(BJ)'s on H13F3Ge6, which is cut from each structure around the reacting atoms, with H on its 10 cut bonds. A gas is its own cluster. Those runs are PySCF's, all-electron and scalar-relativistic (X2C), with density fitting and no counterpoise correction. The functionals are in x2c-TZVPPall with added diffuse functions, and the VV10 and rVV10 terms are evaluated on densities that were converged without them. Whatever the cluster leaves out, such as most of a molecule's binding by dispersion, stays the hybrid's. As a test of the cut, the change from r²SCAN+rVV10 to HSE06-D3(BJ) in the barrier differs by 0.04 eV between cluster and slab, or 2% of that value. In six steps of deposition, ωB97M-V's values on a cluster lay a mean 0.07 eV (6%) from its values on the whole slab in our DFT code, mostly binding more, and 0.19 eV (25%) for one adsorption.", "zero_point_terms": "They are harmonic, from the vibrations of 12 atoms at and around the reacting bonds, with all the others held. DFT's are from central differences of 0.03 Å, which soften the turning of an X–H, so that a free H₂'s or HF's reads up to about 200i cm⁻¹. "}, "known_errors": ["Where 17 saddles from the same search were set against experiments, mostly for small molecules on silicon and metals, r²SCAN+rVV10's energy from the gas was off by 0.38 eV on average (70% of their mean size), and too low in 16. Against seven measured activation energies of eliminations from silanes, halodisilanes and germanes in the gas, r²SCAN+rVV10 with zero-point terms was off by 0.18 eV on average (8%), and missed our mark on the changes between like reactions (0.28 eV off, or about 100% of their mean size). On those molecules ωB97M-V (7%) and CCSD(T) (5%) met our marks. The highest step of one atom's removal didn't predict the measured activation energies of eight whole etches of Si and SiO₂, and missed our mark. Three of those, all by halogens or their atoms, had a stage for which no path to a stable product was found, and the other five were off by 0.8 eV on average (about 80%). These checks, and any counts of repeated searches, are from calculations in our DFT code, another code. The quickest 26 of 28 steps that were searched afresh in both codes had the same sort of outcome, though in one a search found only a part of the path. Their r²SCAN+rVV10 barriers and other energies differed by a mean 0.018 eV (under 2%), and by at most 0.05 eV but for two reaction energies (0.13 and 0.28 eV), whose searches probably found different products. The other 2 weren't compared.", "In a random 44 steps with a whole barrier, a harder search from another seed moved that by a mean 0.04 eV (3%), and lowered no highest saddle by over 0.05 eV, but in two it found only a barrier 0.3 or 0.5 eV (5 or 48%) higher. Of eight with a partial or stray path, it lowered one by 1.05 eV (75% of those barriers' mean). Of 11 with no barrier, it gave a saddle in one. ", "Energies are electronic ones, extrapolated to no smearing, with no zero-point, thermal or entropy terms and no spin–orbit coupling. They hold for this slab and coverage, and the slab's size wasn't varied for this case.", "A surface that earlier steps prepared may not be in its lowest form. "], "reacting_bonds": {"mechanism_searched": "The reacting Ge atom gains F, and the Ge atom from which it parts gains H.", "site_and_mechanism": "directly", "bonds_to_form": ["Ge46–F75", "Ge40–H76"], "bonds_to_break": ["F75–H76", "Ge46–Ge40"]}, "outcome": "One saddle was found on the path.", "values": [{"quantity": "barrier", "definition": "The energy of the saddle less that of the adsorbed complex. The path itself starts 0.38 eV above the latter, and no barrier between those two was calculated.", "eV": {"r²SCAN+rVV10": 1.6, "HSE06-D3(BJ)": 1.83, "rev-vdW-DF2": 1.57, "RPBE": 1.75, "ωB97M-V on a cluster": 1.95}, "agreement": "The slab's 3 methods with dispersion span 0.26 eV, or 16% of r²SCAN+rVV10's value.", "zero_point_term_to_add_eV": {"r²SCAN+rVV10": -0.15}}, {"quantity": "saddle's energy from the gas", "definition": "The energy of the saddle less that of the reactants apart. It's negative where the saddle lies below the gas's level.", "eV": {"r²SCAN+rVV10": 1.16, "HSE06-D3(BJ)": 1.45, "rev-vdW-DF2": 1.18, "RPBE": 1.58, "ωB97M-V on a cluster": 1.55}, "agreement": "The slab's 3 methods with dispersion agree on the sign, and span 0.29 eV, or 25% of r²SCAN+rVV10's value. RPBE, without dispersion, has the same sign as r²SCAN+rVV10.", "zero_point_term_to_add_eV": {"r²SCAN+rVV10": -0.07}}, {"quantity": "reverse barrier", "definition": "The energy of the saddle less that of the path's end.", "eV": {"r²SCAN+rVV10": 1.26, "HSE06-D3(BJ)": 1.4, "rev-vdW-DF2": 1.16, "RPBE": 1.32, "ωB97M-V on a cluster": 1.64}, "agreement": "The slab's 3 methods with dispersion span 0.24 eV, or 19% of r²SCAN+rVV10's value.", "zero_point_term_to_add_eV": {"r²SCAN+rVV10": -0.08}}, {"quantity": "adsorption energy", "definition": "The energy of the adsorbed complex less that of the reactants apart. It's negative where the gas binds, before it reacts. Only places near the reacting sites were searched.", "eV": {"r²SCAN+rVV10": -0.44, "HSE06-D3(BJ)": -0.38, "rev-vdW-DF2": -0.39, "RPBE": -0.17, "ωB97M-V on a cluster": -0.4}, "agreement": "The slab's 3 methods with dispersion agree on the sign, and span 0.06 eV, or 14% of r²SCAN+rVV10's value. RPBE, without dispersion, has the same sign as r²SCAN+rVV10.", "zero_point_term_to_add_eV": {"r²SCAN+rVV10": 0.08}}, {"quantity": "reaction energy", "definition": "The energy of the path's end less that of the reactants apart. It's negative where the step releases energy. The product is the minimum in which this path ends, and may not be the lowest.", "eV": {"r²SCAN+rVV10": -0.1, "HSE06-D3(BJ)": 0.05, "rev-vdW-DF2": 0.02, "RPBE": 0.26, "ωB97M-V on a cluster": -0.09}, "agreement": "The slab's 3 methods with dispersion disagree on the sign, and span 0.15 eV. RPBE, without dispersion, has the opposite sign to r²SCAN+rVV10.", "zero_point_term_to_add_eV": {"r²SCAN+rVV10": 0.01}}], "rate_constants": {"about": "log₁₀ of rates in s⁻¹ over one saddle at one site, by harmonic transition-state theory. Each takes its method's energies, and r²SCAN+rVV10's quantum vibrations of the atoms that the zero-point terms cover, with those under 50 cm⁻¹ raised to that. The spread is that of the methods with dispersion. It isn't the whole error, since tunnelling, other paths, anharmonic motion and the other atoms' entropy are left out. None is given where a barrier is too low for the theory, or from a molecule that the method binds by under 3kT. They haven't been checked against measurements, and aren't rates of growth or etching.", "tables": [{"of": "From the gas over the saddle. It's for a free site and an ideal gas at 1 Torr, and holds while adsorbed molecules mostly desorb again. None is given where they would mostly fill the site.", "rates": [{"celsius": 25, "log10_per_second": {"r²SCAN+rVV10": -15.3, "HSE06-D3(BJ)": -20.3, "rev-vdW-DF2": -15.7, "RPBE": -22.5, "ωB97M-V on a cluster": -21.9}, "spread_in_decades": 6.6}, {"celsius": 250, "log10_per_second": {"r²SCAN+rVV10": -7.6, "HSE06-D3(BJ)": -10.4, "rev-vdW-DF2": -7.8, "RPBE": -11.6, "ωB97M-V on a cluster": -11.3}, "spread_in_decades": 3.7}, {"celsius": 600, "log10_per_second": {"r²SCAN+rVV10": -3.3, "HSE06-D3(BJ)": -5.0, "rev-vdW-DF2": -3.4, "RPBE": -5.8, "ωB97M-V on a cluster": -5.5}, "spread_in_decades": 2.2}]}, {"of": "From the adsorbed complex over the saddle. The molecule can desorb instead, so this doesn't rank gases by how readily they react.", "rates": [{"celsius": 25, "log10_per_second": {"r²SCAN+rVV10": -12.4, "HSE06-D3(BJ)": -16.3, "rev-vdW-DF2": -12.0, "RPBE": -15.0, "ωB97M-V on a cluster": -18.3}, "spread_in_decades": 6.3}, {"celsius": 250, "log10_per_second": {"r²SCAN+rVV10": -1.9, "HSE06-D3(BJ)": -4.1, "rev-vdW-DF2": -1.6, "RPBE": null, "ωB97M-V on a cluster": -5.2}, "spread_in_decades": 3.6}, {"celsius": 600, "log10_per_second": {"r²SCAN+rVV10": 3.8, "HSE06-D3(BJ)": 2.4, "rev-vdW-DF2": 3.9, "RPBE": null, "ωB97M-V on a cluster": 1.7}, "spread_in_decades": 2.2}]}, {"of": "Backwards from the path's end over the saddle.", "rates": [{"celsius": 25, "log10_per_second": {"r²SCAN+rVV10": -7.5, "HSE06-D3(BJ)": -9.9, "rev-vdW-DF2": -5.9, "RPBE": -8.6, "ωB97M-V on a cluster": -13.9}, "spread_in_decades": 8.0}, {"celsius": 250, "log10_per_second": {"r²SCAN+rVV10": 1.2, "HSE06-D3(BJ)": -0.2, "rev-vdW-DF2": 2.1, "RPBE": 0.6, "ωB97M-V on a cluster": -2.5}, "spread_in_decades": 4.6}, {"celsius": 600, "log10_per_second": {"r²SCAN+rVV10": 5.8, "HSE06-D3(BJ)": 5.0, "rev-vdW-DF2": 6.4, "RPBE": 5.5, "ωB97M-V on a cluster": 3.6}, "spread_in_decades": 2.8}]}]}, "notes": ["A separate search over sites and conformers found no product of this equation alone that lies more than 0.05 eV below this path's."], "states": {"about": "All of these are r²SCAN+rVV10's, unless a key names another method. An atom's number is its place in the cell, and a bonded neighbour is any atom within about 1.3 times the sum of the covalent radii, which at a saddle can be a mere contact. Energies count from the surface before the step, with any arriving gas far away. An imaginary wavenumber is from DFT's curvature along a direction that the optimiser's model gave, so its size is roughly a lower limit. Stiff vibrations are the harmonic ones above 1300 cm⁻¹, of the atoms around the reacting bonds alone. A slab's gap and edges are those of the whole thin slab at its k-points, surface states and underside included, so they aren't the material's own. Those points omit Γ, so they can overstate even the slab's gap, and serve only to compare states. Where a molecule has no bound empty level, its LUMO is a state of its box. The dipole is the whole cell's, and is positive where its positive end is on top. Bader's charges are left out where their basins were doubtful, and on a slab with covalent bonds between like atoms, where their signs can mislead. Hirshfeld's are on another scale, and are usually several times smaller. ", "in_order": [{"state": "the surface before the step", "is": "a minimum", "lengths_Å": {"Ge46–Ge40": 2.45}, "stiff_vibrations_per_cm": [2080, 2104], "bonded_neighbours_Å": {"Ge40": "Ge49 2.43, Ge50 2.44, Ge46 2.45, Ge31 2.47", "Ge46": "F73 1.76, F72 1.78, Ge40 2.45, Ge37 2.45"}, "hirshfeld_charges_e": {"Ge40": 0.01, "Ge46": 0.32}, "gap_eV": {"r²SCAN+rVV10": 1.55, "HSE06-D3(BJ)": 1.89}, "band_edges_from_the_vacuum_eV": {"r²SCAN+rVV10": {"highest_filled": -5.2, "lowest_empty": -3.65}, "HSE06-D3(BJ)": {"highest_filled": -5.39, "lowest_empty": -3.5}}, "dipole_e_Å": -0.34}, {"state": "the arriving gas", "is": "a molecule of HF", "lengths_Å": {"F75–H76": 0.92}, "stiff_vibrations_per_cm": [4055], "bonded_neighbours_Å": {"F75": "H76 0.92", "H76": "F75 0.92"}, "hirshfeld_charges_e": {"F75": -0.22, "H76": 0.22}, "homo_lumo_gap_eV": {"r²SCAN+rVV10": 9.72, "HSE06-D3(BJ)": 10.73}}, {"state": "the adsorbed complex", "is": "a minimum off the path, the lowest that was found with the gas whole, which may lie at another site", "energy_eV": -0.44, "lengths_Å": {"F75–H76": 0.94, "H76–F72": 1.64, "H76–Ge46": 2.79}, "stiff_vibrations_per_cm": [2117, 2120, 3603], "bonded_neighbours_Å": {"Ge46": "F73 1.76, F72 1.82, Ge37 2.45, Ge40 2.45", "F72": "Ge46 1.82", "F75": "H76 0.94", "H76": "F75 0.94"}, "hirshfeld_charges_e": {"Ge46": 0.32, "F72": -0.2, "F75": -0.22, "H76": 0.13}, "gap_eV": {"r²SCAN+rVV10": 1.55, "HSE06-D3(BJ)": 1.89}, "dipole_e_Å": -0.5}, {"state": "the path's start", "is": "a minimum", "energy_eV": -0.06, "lengths_Å": {"Ge46–F75": 3.33, "Ge40–H76": 3.64, "F75–H76": 0.93, "Ge46–Ge40": 2.47}}, {"state": "the saddle", "is": "a saddle", "energy_eV": 1.16, "lengths_Å": {"Ge46–F75": 1.97, "Ge40–H76": 1.78, "F75–H76": 1.2, "Ge46–Ge40": 2.96}, "angles_deg": {"H76–F75–Ge46": 77, "Ge40–Ge46–F75": 71, "F75–H76–Ge40": 166, "Ge46–Ge40–H76": 43}, "imaginary_wavenumber_per_cm": 845, "stiff_vibrations_per_cm": [2075, 2100], "bonded_neighbours_Å": {"Ge40": "H76 1.78, Ge50 2.42, Ge49 2.45, Ge31 2.45, Ge46 2.96", "Ge46": "F72 1.75, F73 1.76, F75 1.97, Ge37 2.47, Ge40 2.96", "F75": "H76 1.20, Ge46 1.97", "H76": "F75 1.20, Ge40 1.78"}, "hirshfeld_charges_e": {"Ge40": -0.02, "Ge46": 0.4, "F75": -0.14, "H76": 0.03}, "gap_eV": {"r²SCAN+rVV10": 1.38, "HSE06-D3(BJ)": 1.76}, "dipole_e_Å": -0.43}, {"state": "the path's end", "is": "a minimum", "energy_eV": -0.1, "lengths_Å": {"Ge46–F75": 1.74, "Ge40–H76": 1.53, "F75–H76": 2.64, "Ge46–Ge40": 3.65}, "stiff_vibrations_per_cm": [2060, 2090, 2119], "bonded_neighbours_Å": {"Ge40": "H76 1.53, Ge49 2.41, Ge50 2.42, Ge31 2.43", "Ge46": "F73 1.74, F75 1.74, F72 1.74, Ge37 2.48", "F75": "Ge46 1.74", "H76": "Ge40 1.53"}, "hirshfeld_charges_e": {"Ge40": 0.06, "Ge46": 0.47, "F75": -0.21, "H76": -0.08}, "gap_eV": {"r²SCAN+rVV10": 1.49, "HSE06-D3(BJ)": 1.86}, "dipole_e_Å": -0.5}]}, "structures": {"about": "Positions in Å of the reacting groups and the atoms that hold them, with the vacuum along +z. The minima and saddles are r²SCAN+rVV10's. The slab is periodic in its plane, so two bonded atoms may be printed a cell apart.", "the path's start": "Ge31 5.96 8.06 11.71; Ge37 1.94 8.21 14.10; Ge40 6.05 8.15 14.20; Ge46 3.94 7.58 15.35; Ge49 8.09 6.97 14.84; Ge50 6.04 10.49 14.90; F72 3.99 8.80 16.64; F73 3.59 6.22 16.39; F75 6.12 6.04 17.35; H76 6.98 6.37 17.23", "the saddle": "Ge31 5.98 8.04 11.67; Ge37 1.88 8.24 14.09; Ge40 6.00 8.11 14.13; Ge46 3.58 7.37 15.66; Ge49 8.08 7.02 14.82; Ge50 6.01 10.41 14.89; F72 3.86 8.64 16.83; F73 2.57 6.27 16.60; F75 5.11 6.36 16.35; H76 5.57 6.93 15.39", "the path's end": "Ge31 6.02 8.09 11.61; Ge37 1.82 8.18 14.21; Ge40 6.08 8.21 14.04; Ge46 3.20 7.55 16.18; Ge49 7.97 6.96 14.86; Ge50 6.01 10.48 14.87; F72 4.26 8.82 16.74; F73 2.02 7.55 17.46; F75 4.11 6.13 16.62; H76 4.79 7.52 14.48"}, "run_times": ["search for the lowest product with the learned potential PET-MAD and D3(BJ), 2 runs (74 to 76 atoms): 107 to 142 s each on 16 vCPUs (AMD EPYC, Intel Xeon).", "relaxations with the learned potential PET-MAD and D3(BJ) (74 atoms): 155 s on 8 vCPUs (AMD EPYC).", "search for the step's paths with the learned potential PET-MAD and D3(BJ) (76 atoms): 896 s on 16 vCPUs (Intel Xeon).", "starts for a second search with the learned potential PET-MAD and D3(BJ) (76 atoms): 292 s on 8 vCPUs (AMD EPYC).", "searches for saddles and their ends with a learned potential, and not DFT (76 atoms): 22 s on one shared H100.", "single points on a second search's paths with the learned potential PET-MAD and D3(BJ) (76 atoms): 30 s on 4 vCPUs (AMD EPYC).", "first guesses at the step's saddles with the learned potential PET-MAD and D3(BJ) (76 atoms): 196 s on 16 vCPUs (AMD EPYC).", "relaxations with a learned potential, and not DFT (76 atoms): 41 s on one shared H100.", "checks of the proposed structures with the learned potential PET-MAD and D3(BJ) (76 atoms): 23 s on 8 vCPUs (AMD EPYC).", "single points of a molecule or a capped cluster in HSE06-D3(BJ), ωB97M-V, r²SCAN+rVV10, in a triple-zeta basis, in PySCF, 4 runs (20 to 22 atoms): 161 to 237 s each on 16 vCPUs (AMD EPYC, Intel Xeon).", "single points of a molecule or a capped cluster in HSE06-D3(BJ), ωB97M-V, r²SCAN+rVV10, in a triple-zeta basis, in PySCF (2 atoms): 10 s on 8 vCPUs (AMD EPYC)."]}